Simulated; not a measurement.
{"formula": "Rb2U3Se8", "space_group": "C2/m", "property": "electric field gradients and quadrupole couplings", "method": {"name": "r²SCAN+rVV10", "program": "dft", "known_error": "In our tests on 74 crystals, none a known magnet or with a U, 83 quadrupole couplings lay typically 10% from the measured ones, but small ones can be far off, and in four salts with nearly degenerate d orbitals Fe's Mössbauer splittings were mostly 1.6 to 3 times too large."}, "notes": ["The gradients are for atoms at rest. Vzz is the tensor's principal value of largest size. A coupling is the size of eQVzz/h, for the isotope's tabulated quadrupole moment Q (Stone, IAEA, INDC(NDS)-0833, 2021). A site's number counts its element's sites in the structure's order.", "Spin–orbit coupling is left out, which can move the gradients at and beside U. In our tests it moved some heavy elements' by next to nothing, and Bi's in Bi₂Se₃ by over half.", "The gradients are those of the magnetic state, whose order, uneven filling of the orbitals or slight distortion can give a site a gradient or an asymmetry that the structure's symmetry forbids. Where it makes a site's atoms differ, the largest is given. An NQR line leaves out the hyperfine field of that order, which would split it.", "The remaining notes are on the crystal's structure and ground state.", "A partly filled 5f shell has several states in r²SCAN, and a calculation can end in one that is up to 0.1 eV per atom above the lowest, with another gap and another ranking of the magnetic orders.", "The ground state's moments on uranium are the spins alone, without the orbital moments that spin–orbit coupling brings. The real moments on uranium, and their order, may be quite different, or they may vanish.", "r²SCAN puts the filled 5f levels of uranium too high and the empty ones too low, so the real gap may be much wider than r²SCAN's.", "The ground state's two gaps alone don't show whether spin–orbit coupling has inverted the bands.", "r²SCAN+rVV10 can choose the wrong magnetic order, or give one to a crystal that really has none."], "caution": "The crystal's structure or ground state is in some doubt; see the notes after the results.", "structure": {"cell": {"a": 16.164, "b": 8.383, "c": 7.205, "beta": 107.96}, "sites": [["Rb", "4i", 0.2665, 0, 0.8339], ["U", "2a", 0, 0, 0], ["U", "4h", 0, 0.2584, 0.5], ["Se", "4i", 0.0972, 0, 0.397], ["Se", "4i", 0.3929, 0, 0.5364], ["Se", "8j", 0.095, 0.2289, 0.8901]], "relaxed_in": "r²SCAN+rVV10", "starting_structure": "a calculated one from the Alexandria database"}, "values": {"sites": {"Rb": {"Vzz_1e21_V_per_m2": -2.95, "asymmetry": 0.11, "Vzz_axis": "at 55° to its shortest bond (to Se)", "isotope": "87Rb", "quadrupole_coupling_size_MHz": 9.51, "highest_NQR_line_MHz": 4.76}, "U1": {"Vzz_1e21_V_per_m2": null}, "U2": {"Vzz_1e21_V_per_m2": null}, "Se1": {"Vzz_1e21_V_per_m2": 1.77, "asymmetry": 0.67}, "Se2": {"Vzz_1e21_V_per_m2": -1.98, "asymmetry": 0.63}, "Se3": {"Vzz_1e21_V_per_m2": -2.85, "asymmetry": 0.19}}}, "ground_state": {"method": "r²SCAN+rVV10", "program": "dft", "energy_above_hull_meV_per_atom": 63, "magnetic_order": "ferrimagnetic", "kind_of_order_is_decided_in_this_method": false}, "notes_on_the_results": {"notes": ["In 10²¹ V/m², Vzz comes out as +22.1 (asymmetry 0.41) at U1 and −7.73 (asymmetry 0.50) at U2. That isn't given as a value, since the f shell may be partly filled, and this calculation can't be relied on for which of its orbitals are filled.", "The remaining notes are on the crystal's structure and ground state.", "The magnetic order is undecided, since the lowest states are too close to rank with confidence."]}, "run_times": {"this_property": ["r²SCAN+rVV10 single point with electric field gradients (13 atoms, 96 k-points, spin-polarised): 2.5 min on 16 vCPUs (Intel Xeon)."]}}